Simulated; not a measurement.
{"step": "CH2C(O)CHC(CH2)O* → CH2C(CH)O* + CH2CO*", "face": "Ru(10-15)", "about": "Part of a network of reactions for the thermal atomic layer deposition of Ru on itself. The slab was cut from the crystal at rev-vdW-DF2's lattice (a = 2.711, c = 4.276 Å), and is 7.2 Å thick, with its lowest 50% of atoms held. It has narrow (0001) terraces, between steps of both close-packed sorts. In rev-vdW-DF2's tests of this slab with Cl, CO and an adatom, a finer k-mesh than the energies' moved an energy of adsorption by up to 0.01 eV (0.6%), a wider cell (where the site was the same) by 0.01 eV (0.6%), and more held layers by 0.13 eV (7.0%), where the percentages are of those energies' mean size.", "method": "Plane-wave PAW DFT in our DFT code. rev-vdW-DF2 made the structures and vibrations, from starts that learned potentials proposed, and r²SCAN+rVV10, optB88-vdW and RPBE are single points on those structures. optB88-vdW is close kin to rev-vdW-DF2, so their agreement shows little, and RPBE has no dispersion, so it binds large fragments too weakly. A star marks what is adsorbed. Each fragment is alone in its cell on a clean face, where a film that grows is crowded and rough. Energies are electronic, with no zero-point energy unless they say so. The slab is Ru80, with its lowest 40 atoms held, in a cell of 1.35 nm² by 22.5 Å, with a dipole correction. Its k-mesh is 2×2 shifted for structures and 3×3 for energies, which are extrapolated from a Gaussian smearing of 0.2 eV. Each energy had a search for lower electronic states. rev-vdW-DF2's also tested for a magnet, and the other methods have spin only where it found one. Wavenumbers are with the slab held still, so by the reduced mass the stretch of a bond to one of its atoms is too low, by up to about half where that atom is much the lighter. Reactants and products are each at their lowest found, and apart, from runs that aren't among those timed here. Atoms count as bonded within 1.22 times the sum of their covalent radii plus 0.1 Å, and hollows of different stacking aren't told apart.", "search": "The learned potential PET-MAD began 18 scans and 40 guesses with the bonds half made, and refined the lowest, which it also tried at 24 other places. Another learned potential climbed from 32 copies of the lowest tops. DFT tried 1 of the lowest paths, and a lower one may exist. Moves between sites and conformers are taken to be faster than the step. One calculator jumped between all these structures, which is the likely cause of any warning on its trajectory's energy.", "known_errors": ["Against 15 barriers of small molecules on Ru, Rh, Ir and NiAl, derived from measurements (three are those of functionals that match molecular beams, one of them RPBE), the mean absolute error was 0.41 eV (46% of the mean size) in rev-vdW-DF2, 0.50 (55%) in r²SCAN+rVV10, 0.35 (39%) in optB88-vdW and 0.16 (18%) in RPBE. On average rev-vdW-DF2 put the 7 from the gas 0.56 eV (77%) too low, the 5 splittings on the surface 0.29 eV (31%) too low and the 3 recombinations 0.28 eV (22%) too high. In rev-vdW-DF2, 29 differences between them of over 0.2 eV (0.87 on average) were 58% off, and 86% had the right sign. So rev-vdW-DF2 missed our pass mark (0.2 eV and 25%, with differences under 50% off and 85% right in sign). RPBE met it. Trends between faces are barely tested. No measured case had a halogen, a precursor or a large ligand, or was on Mo or a silicide.", "A random 162 steps were searched again on PET-MAD alone, about three times as hard and from another seed. In rev-vdW-DF2 its top was over 0.1 eV lower (about 14% of a typical barrier) in 24, and that much higher in 11. Only 10 of the lower ones were converged saddles that lead to the products, and those were at most 0.5 eV lower.", "As a test of the program alone, VASP made r²SCAN+rVV10 single points on the same structures for 1099 steps of smaller fragments without spin. Its barriers differed from our DFT code's by a mean 0.004 eV (0.6% of their mean size), and by at most 0.03."], "outcome": "The top is a saddle that was converged on DFT's forces, with a negative curvature along its mode. DFT relaxations from its two sides gave the structures before and after it. Those could stop at 0.05 eV/Å, so either may be a shelf and no true minimum.", "top_above_the_reactants_eV": {"rev-vdW-DF2": 1.11, "r²SCAN+rVV10": 1.1, "optB88-vdW": 1.24, "RPBE": 1.16, "range": "0.14 eV, 12% of their mean size (0.14 eV without RPBE)"}, "reaction_energy_eV": {"rev-vdW-DF2": 0.33, "r²SCAN+rVV10": 0.26, "optB88-vdW": 0.53, "RPBE": 0.35, "range": "0.27 eV, 73% of their mean size (0.27 eV without RPBE)", "signs": "agree"}, "rates": {"about": "By transition-state theory, at kT/h over the highest in free energy of the top and the two sides, with no tunnelling, diffusion or count of equivalent paths. Where two fragments meet, a constant is per site, and is to be multiplied by both coverages. The adsorbate's atoms vibrate harmonically on a rigid slab, with imaginary modes and those under 50 cm⁻¹ raised to that, which understates the entropy of what is loosely bound.", "°C": [200, 300, 400], "forward": {"rev-vdW-DF2_zero_point_change_to_the_top_eV": -0.11, "rev-vdW-DF2_prefactor_over_the_top_at_300_°C_per_s": "1.7e+13", "log10_rate_constant_per_s": {"rev-vdW-DF2": [2.5, 4.4, 5.8], "r²SCAN+rVV10": [2.6, 4.5, 5.9], "optB88-vdW": [1.2, 3.4, 4.9], "RPBE": [2.0, 4.0, 5.4], "range": [1.4, 1.1, 1.0], "range_without_RPBE": [1.4, 1.1, 1.0]}}, "backward": {"rev-vdW-DF2_zero_point_change_to_the_top_eV": 0.06, "rev-vdW-DF2_prefactor_over_the_top_at_300_°C_per_s": "9.4e+12", "log10_rate_constant_per_s": {"rev-vdW-DF2": [3.9, 5.5, 6.6], "r²SCAN+rVV10": [3.3, 5.0, 6.2], "optB88-vdW": [4.8, 6.2, 7.2], "RPBE": [3.6, 5.3, 6.4], "range": [1.5, 1.2, 1.0], "range_without_RPBE": [1.5, 1.2, 1.0]}}}, "in_rev-vdW-DF2": {"apart": {"CH2C(O)CHC(CH2)O*": "C to 1 Ru (×3); O to 2 Ru; O to 1 Ru", "CH2CO*": "C to 1 Ru; C to 2 Ru; O to 2 Ru", "CH2C(CH)O*": "C to 3 Ru; H to 1 Ru; C to 2 Ru; C to 1 Ru; O to 1 Ru"}, "along_the_path": {"before": {"eV_against_the_top_on_the_structures_mesh": -0.68, "parting_C6–C8_Å": 1.47, "bonded": "C to 1 Ru (×4); O to 2 Ru; O to 1 Ru"}, "top": {"eV_against_the_top_on_the_structures_mesh": 0.0, "parting_C6–C8_Å": 1.9, "bonded": "C to 1 Ru (×2); O to 2 Ru; C to 2 Ru (×2); O to 1 Ru"}, "after": {"eV_against_the_top_on_the_structures_mesh": -0.66, "parting_C6–C8_Å": 2.67, "bonded": "C to 1 Ru (×3); O to 2 Ru; C to 3 Ru (×2); O to 1 Ru"}}, "at_the_top": {"bonds_to_the_slab_Å": {"C1–Ru(s)": [2.14], "O5–Ru(s)": [2.13, 2.25], "C6–Ru(s)": [2.08, 2.5], "C8–Ru(s)": [2.15, 2.51], "C9–Ru(s)": [2.25], "O12–Ru(s)": [2.06]}, "own_bonds_Å": {"C1–C4": 1.45, "C4–O5": 1.35, "C4–C6": 1.44, "C6–C8": 1.9, "C8–C9": 1.44, "C8–O12": 1.3}, "bader_charge_e": -1.37, "bader_charges_e": {"C1": -0.18, "C4": 0.55, "O5": -1.06, "C6": -0.27, "C8": 0.56, "C9": -0.15, "O12": -1.05}, "work_function_eV": {"clean": 4.87, "with_it": 4.66}, "d_band_centre_of_the_bonded_atoms_when_clean_eV": -1.42, "largest_move_of_a_slab_atom_Å": 0.11, "wavenumbers_cm-1": "461i 123 132 150 199 287 293 323 342 363 395 443 514 556 584 638 641 668 847 859 886 898 942 973 1041 1123 1242 1284 1304 1387 1394 2908 2960 2965 3045 3051", "structure_Å": "C1 0.00 0.00 1.71; H2 -0.20 -0.96 2.19; H3 0.60 0.68 2.33; C4 -1.13 0.61 1.05; O5 -1.07 1.92 0.72; C6 -2.35 -0.10 0.77; H7 -2.41 -1.09 1.27; C8 -4.06 0.46 1.35; C9 -4.40 1.79 1.79; H10 -3.59 2.53 1.77; H11 -5.05 1.86 2.67; O12 -4.67 -0.61 1.81; Ru(s) 1.14 -0.22 -0.10; Ru(s) -1.55 2.23 -1.45; Ru(s) 0.80 2.48 -0.14; Ru(s) -1.25 -0.48 -1.45; Ru(s) -3.61 0.57 -0.74; Ru(s) -5.60 -1.00 0.01; Ru(s) -5.80 1.80 0.03"}}, "run_times": ["a search for a fragment's poses with the learned potential PET-MAD (92 atoms): 516 s on 16 vCPUs (Intel Xeon).", "a search for a step's saddles with the learned potential PET-MAD (92 atoms): 1,097 s on 16 vCPUs (AMD EPYC).", "rev-vdW-DF2 search for a saddle and its ends in our DFT code, with the learned potential PET-MAD choosing the steps (92 atoms): 382 s on 16 vCPUs (AMD EPYC).", "rev-vdW-DF2 relaxation of a slab in our DFT code (80 atoms): 45 s on 16 vCPUs (AMD EPYC).", "rev-vdW-DF2 single point on a slab in our DFT code, with a search for lower electronic states, 3 runs (80 to 92 atoms): 29 to 511 s each on 16 vCPUs (AMD EPYC).", "r²SCAN+rVV10 single point on a slab in our DFT code, with a search for lower electronic states, 2 runs (80 to 92 atoms): 156 to 460 s each on 16 vCPUs (AMD EPYC, Intel Xeon).", "optB88-vdW single point on a slab in our DFT code, with a search for lower electronic states, 2 runs (80 to 92 atoms): 54 to 65 s each on 16 vCPUs (AMD EPYC).", "RPBE single point on a slab in our DFT code, with a search for lower electronic states, 2 runs (80 to 92 atoms): 37 to 116 s each on 16 vCPUs (AMD EPYC, Intel Xeon).", "searches for saddles and their ends with a learned potential, and not DFT (92 atoms): 33 s on one shared H100.", "rev-vdW-DF2 force constants of an adsorbate by finite differences in our DFT code, 2 runs (92 atoms): 758 to 1,633 s each on 16 vCPUs (AMD EPYC)."]}